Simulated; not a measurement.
{"film": "amorphous In–Zn oxide (In:Zn = 1:2)", "defect": "an oxygen vacancy", "method": "Plane-wave PAW DFT in VASP 6.6.1, with the potentials In_d, Ga_d_GW, Zn, O and H, at 450 eV, in a periodic amorphous cell of about 72 metal atoms, made self-consistent at the one k-point (¼, ¼, ¼). Each run begins with a rough one in PBEsol, which in a charged cell gives a BRMIX warning, as it starts from neutral atoms. Every run is a single point at a structure that r²SCAN relaxed in our DFT code, in a cell that a learned potential had quenched. A defect's structure is a minimum from a search about one site. It needn't be the lowest there, nor its charge the stable one. The cell has one defect for about 100 O, and a uniform background cancels any charge. Its O are matched to the perfect film's by the least movement, which also names any vacant site, and a distance from the defect is from the nearest of that site and its H. r²SCAN and LAK are meta-GGAs, and HSE06 is a screened hybrid. A quadrupole coupling, as NMR sees it, is C_Q = eQV_zz/h, where V_zz is the largest principal value in size of the electric field gradient at the nucleus, with the atoms at rest and no spin. η is that tensor's asymmetry, from 0 to 1, and near 1 the sign of C_Q means little. Q is 2.85783 for ²H, −25.58 for ¹⁷O, 772 for ¹¹⁵In, 107 for ⁷¹Ga and 122 for ⁶⁷Zn, in mb (Pyykkö, Mol. Phys. 116, 1328, 2018), the last good to 8%. The cores are frozen, so their polarisation is left out. The atoms described are any H, any hydroxyl's O, the nearest metal to any H on metal and, where electrons are trapped, the nearby metal or pair of metals whose spheres gain most s electrons in r²SCAN. Beside an H, those must also match the metals that hold the electrons in our DFT code. If that leaves no O or no metal, the most changed one is added, which is that within 4 Å whose 1s level the defect moves most, up or down. In, Ga and Zn count as bonded to O within 2.65, 2.35 and 2.5 Å, and to H within 2.45, 2.2 and 2.25, and H to O within 1.3.", "film's_making": "The film is modelled by 7 cubic, periodic and stoichiometric cells of 156 atoms, with no surface and no hydrogen of their own. A learned potential cooled each from a melt, at 10 K/ps from 1,900 to 700 K, at no pressure. 1 more of this film's cells was dropped for beginning to crystallise. r²SCAN relaxed the cells to zero pressure, though a cube keeps a shear stress of about 1 GPa, and aged them: it put a vacancy (neutral, and +2) or a proton at each O, or a hydride beside each metal atom, relaxed, undid that and relaxed again, and kept any form that was over 0.04 eV lower with no O–O or metal–metal bond. A wider search can still find lower ones. A sputtered or ALD film isn't made so, and its structure may differ.", "known_errors": "Against PySCF's r²SCAN with all electrons in 11 small molecules, the gradients at In, Ga and Zn were on average 10 to 12% too small with the usual potentials, and 2 to 4% with semicore ones, which free the next s and p shells. With either they were about 4% too small at O, and 3% too large at H. In four cells of amorphous InGaZnO₄, semicore potentials raised In's by 10%, Ga's by 9% and Zn's by 4%. No value here is corrected for that. In five defects' cells with the usual potentials, a cutoff of 600 eV or four k-points moved an element's in r²SCAN by under 1% on average. No larger cell was tried, and no second code has repeated a film.", "lab_check": "Against seven measured couplings of Zn, Ga and O in crystalline oxides and hydroxides, r²SCAN's median miss was 20%, which misses our bar of 15%, LAK's 20% and HSE06's 18%. r²SCAN's were 20 to 26% too small at three Ga, 43% at the one Zn, and up to 17% too large at three O. With semicore potentials, which we tried afterwards, its median miss was 18%. We found none at In or H, or in a film.", "series": "Quadrupole couplings: oxygen vacancies in amorphous In–Zn oxide (In:Zn = 1:2)", "cell": {"name": "cell 2, site 96", "atoms_with_no_defect": "In24 Zn48 O84", "side_Å": 12.53, "film's_density_g/cm³": 6.17}, "charge": "+2", "metals_about_the_vacant_site_in_the_perfect_film": "In4", "atoms_within_4_Å_of_the_defect_or_described_below,_by_their_numbers_in_this_cell,_xyz_in_Å": "the vacant site: 0.00 0.00 0.00; O 83: -1.13 1.61 -0.64; O 131: 1.74 -0.05 -1.50; O 140: 0.14 -0.20 2.34; In 15: -1.76 0.90 1.30; In 18: -0.12 -1.96 1.36; In 8: 0.81 2.29 -0.51; O 92: -2.06 -1.20 0.70; In 6: 0.70 -1.81 -1.82; O 122: 2.19 1.55 0.83; O 104: 1.34 -2.51 0.10; Zn 53: 3.02 -0.07 -0.13; In 17: -1.11 1.38 -2.80; O 114: -0.38 -0.61 -3.25; O 74: -0.67 2.55 2.17; In 3: 1.32 1.74 2.71; O 75: -1.05 -2.91 -1.65; O 123: 0.92 2.32 -2.58; O 129: -3.02 0.16 -2.15; Zn 61: -3.69 -0.75 -0.45; In 5: -2.33 -1.73 -2.71", "about_this_form": ["This form is a minimum in r²SCAN, but not in HSE06. Relaxing it in HSE06 in our DFT code led to another structure, with a move of 0.6 Å and a formation energy about 0.1 eV lower. All values here, HSE06's included, are at r²SCAN's structure."], "nuclei": [{"nucleus": "¹⁷O of atom 92", "is": "the most changed O within 4 Å", "neighbours_(and_how_many_O_each_metal_has)": "Zn at 2.04 Å (4 O), Zn at 2.08 Å (4 O), In at 2.19 Å (4 O), In at 2.20 Å (6 O)", "from_the_defect_Å": 2.49, "in_the_perfect_film": "Zn at 2.01 Å (4 O), Zn at 2.03 Å (4 O), In at 2.21 Å (6 O), In at 2.23 Å (5 O)", "moved_from_there_Å": 0.24, "in_the_perfect_film_in_r²SCAN": {"C_Q_MHz": 6.34, "η": 0.45}, "C_Q_MHz": {"r²SCAN": 5.27, "LAK": 4.96, "HSE06": 5.52}, "η": {"r²SCAN": 0.44, "LAK": 0.45, "HSE06": 0.44}}, {"nucleus": "¹¹⁵In of atom 18", "is": "the most changed metal within 4 Å", "neighbours": "O at 2.00, 2.03, 2.08 and 2.19 Å; nearest metal Zn at 2.82 Å", "from_the_defect_Å": 2.39, "in_the_perfect_film": "O at 2.06, 2.08, 2.17, 2.20 and 2.23 Å; nearest metal Zn at 2.90 Å", "moved_from_there_Å": 0.26, "in_the_perfect_film_in_r²SCAN": {"C_Q_MHz": -113, "η": 0.56}, "C_Q_MHz": {"r²SCAN": 351, "LAK": 346, "HSE06": 372}, "η": {"r²SCAN": 0.46, "LAK": 0.46, "HSE06": 0.46}}], "other_atoms_within_4_Å": {"columns": "the atom (and its neighbours), its distance from the defect in Å, C_Q in MHz in the perfect film in r²SCAN, the same here in r²SCAN, LAK and HSE06, and η here in r²SCAN", "rows": ["O 83 (In3, was In3Zn) 2.07 3.28 3.91 3.53 4.25 0.38", "O 131 (In2Zn, was In2Zn2) 2.30 2.27 2.84 2.60 3.04 0.21", "O 140 (In3Zn, was In2Zn2) 2.35 3.44 3.41 3.16 -3.62 0.97", "In 15 (6 O) 2.37 106 134 133 140 0.29", "In 8 (4 O, was 6 O) 2.49 -172 -188 -186 -198 0.13", "In 6 (5 O, was 6 O) 2.66 255 253 250 266 0.50", "O 122 (In2Zn2) 2.80 1.96 2.85 2.65 3.07 0.47", "O 104 (In2Zn, was In2Zn2) 2.85 -3.90 -4.80 -4.55 5.02 0.99", "Zn 53 (4 O) 3.03 17.9 -28.3 -28.4 -29.6 0.69", "In 17 (6 O) 3.31 -221 159 158 168 0.71", "O 114 (In3Zn) 3.33 2.19 2.24 2.15 2.31 0.29", "O 74 (In2Zn2, was In3Zn2) 3.41 -1.40 -1.56 -1.51 -1.61 0.60", "In 3 (6 O) 3.48 -219 239 238 249 0.84", "O 75 (In2Zn) 3.51 3.82 3.35 3.08 3.56 0.20", "O 123 (In3Zn) 3.60 -1.69 2.83 2.67 2.95 0.16", "O 129 (In3Zn) 3.71 2.65 2.61 2.51 2.67 0.68", "Zn 61 (4 O) 3.79 -17.8 -17.8 -17.9 -18.5 0.51", "In 5 (5 O) 3.97 259 247 245 259 0.73"]}, "run_times": ["r²SCAN ground state, with core levels and field gradients, in VASP, 2 runs (155 to 156 atoms): 508 to 802 s each on 16 vCPUs (AMD EPYC, Intel Xeon).", "LAK ground state, with core levels and field gradients, in VASP (155 atoms): 824 s on 16 vCPUs (AMD EPYC).", "HSE06 ground state, with core levels and field gradients, in VASP (155 atoms): 1,369 s on 16 vCPUs (AMD EPYC)."]}